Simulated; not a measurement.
{"material": "amorphous Al₅₀Si₅₀ oxide", "family": "silicate glasses and oxynitrides", "design": {"base": "Al", "second": "Si", "second_percent": 50, "third": null, "third_percent": 0, "fourth": null, "fourth_percent": 0, "nitrogen": 0}, "nominal_atomic_percent": {"Al": 18.18, "O": 63.64, "Si": 18.18}, "method": "One cell of this glass, which learned potentials quenched from the melt and DFT then relaxed. One cell's values scatter about the glass's. Springs kept the hot anions from pairing. So fast a quench leaves more disorder than a real glass has, and the composition may really crystallise or unmix. VASP then calculated the cells in r²SCAN+rVV10 at one k-point, without spin. A cell counts as relaxed if no force is over 0.15 eV/Å. A learned potential proposes how the ions follow a strain or a field, and directions in which it slides are pinned. That can leave one cell's modulus a fifth too high. The moduli are Voigt's averages, an upper bound. Neighbours are counted within 1.32 times the cation's usual distance to its three nearest anions, and their means are over the cations. The mean bond length averages each kind of bond's median. The formation energy is from the elements' crystals and molecules, whose runs had their own cutoff and k-meshes, with no correction. The electrons' responses are plain r²SCAN's. The spectrum is of independent electrons on a finer mesh, with the empty bands raised by HSE06's shift. Tauc's line is fitted where α is 30,000 to 200,000 per cm, and no gap is given where it ends well below the cells' lowest transitions. The index is at 633 nm, from ε∞ in a finite field, with that spectrum's dispersion.", "check_against_measurements": {"summary": "Against measurements on dense films and bulk glasses of oxides and oxynitrides, this method's mean error, and its root-mean-square error in a change, were: density 1% low and 5% (45 cases); Young's modulus 18% low and 21% (29 cases); index 1% high and 3% (34 cases); dielectric constant κ 3% low and 37% (76 cases); Tauc gap 13% low and 23% (31 cases, and 1 with no value). Over amorphous materials of all sorts, they were 1% high and 2% for 50 bond lengths, and 1% high and 13% for 53 coordination numbers. No formation energy or thermal conductivity was compared.", "properties": {"density": {"bar": "met", "least_change_taken_as_resolved": "12%"}, "Young's modulus": {"bar": "missed, with an error in a change of 21% (23% among films), against a bar of 11% and 64% for predicting no change", "least_change_taken_as_resolved": "26%"}, "refractive index": {"bar": "missed, with an error in a change of 4.1% among films, against a bar of 3.5% and 19% for predicting no change", "least_change_taken_as_resolved": "7%"}, "dielectric constant κ": {"bar": "missed, with an error in a change of 37% (45% among films), against a bar of 15% and 90% for predicting no change", "least_change_taken_as_resolved": "57%"}, "Tauc gap": {"bar": "missed, with an error in a change of 23%, against a bar of 9% and 39% for predicting no change", "least_change_taken_as_resolved": "26%"}, "mean bond length": {"bar": "missed, with an error in a change of 2.7% among films, against a bar of 2% and 22% for predicting no change", "least_change_taken_as_resolved": "4%"}, "mean coordination number": {"bar": "missed, with an error in a change of 13% (15% among films), against a bar of 10% and 69% for predicting no change", "least_change_taken_as_resolved": "17%"}}}, "atoms_in_the_cell": {"Al": 18, "O": 63, "Si": 18}, "density_g_per_cm3": 2.493, "youngs_modulus_gpa": 87.542, "mean_coordination": 4.083, "mean_bond_length_angstrom": 1.697, "formation_energy_ev_per_atom": -3.049, "static_dielectric_constant": 4.994, "refractive_index": 1.533, "tauc_gap_ev": 6.404, "bulk_modulus_gpa": 60.832, "shear_modulus_gpa": 34.735, "electronic_dielectric_constant": 2.323, "hse06_gap_between_levels_at_gamma_ev": 6.034, "failures": [], "structure_from_the_learned_potential": {"cubic_cell_side_angstrom": 11.016, "positions_angstrom": {"Al": [[7.879, 7.129, 3.24], [6.829, 9.312, 10.469], [3.251, 7.321, 0.995], [6.08, 0.978, 0.891], [9.082, 8.297, 1.269], [6.622, 9.95, 2.458], [3.422, 5.382, 2.803], [4.513, 3.327, 5.089], [3.49, 5.804, 5.604], [6.573, 5.37, 4.814], [9.711, 3.546, 6.871], [9.13, 10.432, 9.652], [10.496, 2.369, 9.332], [2.703, 0.888, 4.973], [0.947, 6.914, 7.505], [0.961, 5.236, 5.116], [9.145, 8.071, 7.426], [0.364, 6.332, 2.292]], "O": [[5.427, 9.799, 7.404], [6.05, 1.672, 10.365], [6.611, 5.139, 6.518], [9.027, 7.369, 4.475], [4.14, 6.361, 10.913], [9.639, 4.006, 8.67], [7.825, 0.811, 4.575], [5.059, 5.964, 8.486], [1.923, 6.003, 6.433], [6.376, 7.052, 4.142], [4.152, 4.009, 2.092], [6.105, 7.884, 9.998], [3.633, 2.793, 10.113], [7.449, 0.621, 2.115], [10.614, 7.726, 1.661], [6.612, 5.413, 10.556], [0.516, 6.673, 4.116], [2.331, 2.371, 1.466], [7.923, 5.124, 3.684], [2.731, 0.502, 10.868], [3.528, 2.238, 4.023], [4.943, 4.893, 4.343], [3.384, 9.962, 8.918], [6.049, 10.181, 0.756], [8.776, 6.593, 8.234], [9.955, 0.239, 3.04], [7.415, 10.242, 9.07], [10.575, 7.574, 6.433], [1.763, 1.94, 6.022], [7.884, 9.036, 6.787], [3.036, 8.917, 0.423], [2.061, 6.18, 1.781], [10.346, 4.919, 2.519], [0.966, 0.028, 7.753], [4.833, 1.432, 1.955], [0.976, 2.52, 10.17], [7.975, 8.865, 2.577], [8.311, 2.913, 6.157], [4.502, 1.168, 8.215], [4.219, 7.063, 2.581], [9.584, 1.02, 9.86], [7.991, 6.766, 1.446], [9.324, 5.697, 10.618], [5.341, 9.328, 3.467], [5.719, 3.425, 8.479], [4.114, 4.371, 6.589], [0.996, 9.789, 10.049], [1.59, 0.165, 3.845], [10.032, 9.363, 8.47], [3.447, 10.886, 6.18], [4.043, 7.406, 5.16], [10.658, 2.177, 7.543], [5.869, 2.368, 5.452], [7.242, 0.667, 7.021], [9.001, 2.674, 3.159], [10.971, 9.214, 4.35], [1.521, 8.467, 7.843], [8.615, 9.287, 10.941], [2.501, 4.949, 4.28], [8.095, 4.136, 1.298], [10.647, 4.493, 5.823], [0.262, 6.083, 8.839], [10.613, 0.485, 5.551]], "Si": [[10.508, 7.764, 4.789], [0.55, 1.156, 6.68], [8.602, 1.121, 3.205], [5.438, 6.429, 10.001], [0.068, 10.807, 4.143], [2.353, 2.08, 10.866], [5.456, 4.709, 7.556], [6.976, 10.166, 7.461], [9.763, 5.627, 9.066], [3.707, 2.496, 2.323], [4.929, 7.832, 3.889], [4.966, 2.253, 9.326], [0.68, 9.639, 8.475], [8.921, 4.214, 2.712], [7.298, 1.739, 5.82], [4.098, 10.717, 7.642], [7.945, 5.47, 0.412], [2.602, 10.01, 10.359]]}}, "structure_relaxed_by_dft": {"cubic_cell_side_angstrom": 11.002, "positions_angstrom": {"Al": [[7.873, 7.129, 3.242], [6.825, 9.295, 10.456], [3.246, 7.314, 1.012], [6.07, 0.964, 0.883], [9.076, 8.297, 1.273], [6.617, 9.946, 2.469], [3.442, 5.366, 2.811], [4.501, 3.322, 5.078], [3.485, 5.798, 5.606], [6.566, 5.361, 4.796], [9.688, 3.549, 6.861], [9.123, 10.418, 9.637], [10.475, 2.383, 9.315], [2.702, 0.884, 4.957], [0.953, 6.907, 7.501], [0.962, 5.22, 5.114], [9.135, 8.066, 7.411], [0.375, 6.323, 2.298]], "O": [[5.419, 9.776, 7.388], [6.047, 1.651, 10.339], [6.597, 5.136, 6.5], [9.02, 7.353, 4.475], [4.122, 6.361, 10.898], [9.614, 4.006, 8.659], [7.805, 0.796, 4.567], [5.049, 5.957, 8.472], [1.922, 5.987, 6.432], [6.367, 7.039, 4.131], [4.165, 3.997, 2.081], [6.105, 7.87, 9.979], [3.633, 2.798, 10.095], [7.437, 0.629, 2.108], [10.6, 7.71, 1.671], [6.591, 5.402, 10.554], [0.528, 6.662, 4.118], [2.321, 2.374, 1.464], [7.918, 5.117, 3.678], [2.728, 0.514, 10.848], [3.525, 2.234, 4.01], [4.931, 4.89, 4.328], [3.386, 9.941, 8.917], [6.049, 10.155, 0.763], [8.752, 6.589, 8.215], [9.939, 0.231, 3.027], [7.411, 10.216, 9.054], [10.57, 7.561, 6.432], [1.77, 1.941, 6.009], [7.888, 9.039, 6.758], [3.031, 8.913, 0.445], [2.07, 6.166, 1.794], [10.349, 4.907, 2.521], [0.96, 0.037, 7.748], [4.818, 1.409, 1.943], [0.969, 2.536, 10.151], [7.971, 8.862, 2.58], [8.298, 2.907, 6.139], [4.488, 1.162, 8.198], [4.222, 7.055, 2.583], [9.575, 1.023, 9.836], [7.973, 6.765, 1.451], [9.302, 5.702, 10.605], [5.337, 9.328, 3.48], [5.718, 3.415, 8.462], [4.106, 4.356, 6.578], [0.995, 9.777, 10.041], [1.592, 0.164, 3.828], [10.021, 9.345, 8.458], [3.434, 10.862, 6.167], [4.034, 7.398, 5.161], [10.646, 2.191, 7.53], [5.849, 2.356, 5.44], [7.225, 0.672, 7.021], [8.997, 2.668, 3.169], [10.962, 9.202, 4.352], [1.532, 8.46, 7.832], [8.609, 9.276, 10.925], [2.501, 4.93, 4.281], [8.09, 4.127, 1.299], [10.619, 4.498, 5.812], [0.253, 6.084, 8.83], [10.598, 0.497, 5.536]], "Si": [[10.502, 7.751, 4.789], [0.549, 1.164, 6.671], [8.591, 1.117, 3.202], [5.423, 6.421, 9.989], [0.068, 10.793, 4.132], [2.346, 2.092, 10.845], [5.449, 4.7, 7.545], [6.967, 10.152, 7.446], [9.738, 5.626, 9.054], [3.704, 2.487, 2.315], [4.923, 7.829, 3.892], [4.96, 2.244, 9.307], [0.683, 9.629, 8.465], [8.919, 4.205, 2.714], [7.281, 1.732, 5.811], [4.088, 10.692, 7.631], [7.928, 5.466, 0.419], [2.601, 10.002, 10.358]]}}, "run_times": ["melt and quench on the learned potential PET-MAD-S 1.6, 6 runs (99 atoms): 3,460 to 7,322 s each on 4 vCPUs (AMD EPYC, Intel Xeon).", "r²SCAN+rVV10 relaxation in VASP, 6 runs (99 atoms): 212 to 810 s each on 16 vCPUs (AMD EPYC, Intel Xeon).", "r²SCAN response to a field in VASP, 4 runs (99 atoms): 563 to 975 s each on 16 vCPUs (AMD EPYC, Intel Xeon).", "r²SCAN+rVV10 force constants in VASP, 4 runs (99 atoms): 363 to 552 s each on 16 vCPUs (AMD EPYC, Intel Xeon).", "r²SCAN+rVV10 elastic constants in VASP, 6 runs (99 atoms): 612 to 950 s each on 16 vCPUs (AMD EPYC, Intel Xeon).", "HSE06 levels in VASP, 4 runs (99 atoms): 80 to 132 s each on 16 vCPUs (AMD EPYC, Intel Xeon).", "r²SCAN optical spectrum in VASP, 4 runs (99 atoms): 340 to 632 s each on 16 vCPUs (AMD EPYC, Intel Xeon)."]}